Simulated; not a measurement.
{"fragment": "SiF2", "formula": "SiF2", "face": "W(110)", "about": "Part of a network of reactions for the thermal atomic layer deposition of W on itself. The slab was cut from the crystal at rev-vdW-DF2's lattice (a = 3.172 Å), and is 6.7 Å thick, with its lowest 50% of atoms held. In rev-vdW-DF2's tests of this slab with Cl, CO and an adatom, a finer k-mesh than the energies' moved an energy of adsorption by up to 0.04 eV (2.1%), a wider cell (where the site was the same) by 0.010 eV (0.5%), and more held layers by 0.02 eV (0.8%), where the percentages are of those energies' mean size.", "method": "Plane-wave PAW DFT. rev-vdW-DF2 made the structures and vibrations, from starts that learned potentials proposed, and r²SCAN+rVV10, optB88-vdW and RPBE are single points on those structures. optB88-vdW is close kin to rev-vdW-DF2, so their agreement shows little, and RPBE has no dispersion, so it binds large fragments too weakly. A star marks what is adsorbed. Each fragment is alone in its cell on a clean face, where a film that grows is crowded and rough. Energies are electronic, with no zero-point energy unless they say so. The slab is W64, with its lowest 32 atoms held, in a cell of 1.14 nm² by 22.5 Å, with a dipole correction. Its k-mesh is 3×3 for structures and 3×3 for energies, which are extrapolated from a Gaussian smearing of 0.2 eV. Each energy had a search for lower electronic states. rev-vdW-DF2's also tested for a magnet, and the other methods have spin only where it found one. Free molecules and solids were relaxed in rev-vdW-DF2 too, in cells and meshes of their own, and each method has one cutoff for them and the slab. Atoms count as bonded within 1.22 times the sum of their covalent radii plus 0.1 Å, and hollows of different stacking aren't told apart. Wavenumbers are with the slab held still, so by the reduced mass the stretch of a bond to one of its atoms is too low, by up to about half where that atom is much the lighter.", "search": "The learned potential PET-MAD relaxed 112 starts, which were made by docking it at random sites. It then tried 64 changes to the lowest. Another learned potential relaxed 144 more starts. DFT relaxed 5 of the proposed structures.", "known_errors": ["Against 9 binding energies of H, O and small molecules on Ru, Rh and Ir, derived from measurements, the mean absolute error was 0.33 eV (29% of the mean size) in rev-vdW-DF2, 0.49 (43%) in r²SCAN+rVV10, 0.33 (29%) in optB88-vdW and 0.29 (25%) in RPBE. In rev-vdW-DF2, all of them were too strong. RPBE's error is mostly that of NH₃ and two alkanes, which it binds too weakly or not at all. In rev-vdW-DF2, 7 differences between them of over 0.2 eV (0.61 on average) were 25% off, and 100% had the right sign. So rev-vdW-DF2 missed our pass mark (0.2 eV and 25%, with differences under 50% off and 85% right in sign). Trends between faces are barely tested. No measured case had a halogen, a precursor or a large ligand, or was on Mo or a compound.", "A random 75 early fragments were searched again, about three times as hard and from another seed. In rev-vdW-DF2 that found a state over 0.1 eV lower (3% of a mean formation energy) in 6 of them, by at most 0.8 eV. The larger ones among them had had about 50 to 65 starts on PET-MAD, where later ones have 112."], "first_starts_that_became_something_else_on_PET-MAD": {"SiF* + F*": 10, "2 F* + Si*": 1}, "adsorption_energy_eV": {"reaction": "SiF2(g) → SiF2*", "rev-vdW-DF2": -2.49, "r²SCAN+rVV10": -3.06, "optB88-vdW": -2.41, "RPBE": -2.0, "range": "1.06 eV, 43% of their mean size (0.65 eV without RPBE)", "signs": "agree"}, "formation_energy_eV": {"reaction": "2 HF(g) + SiH4(g) → SiF2* + 3 H2(g)", "rev-vdW-DF2": -3.59, "r²SCAN+rVV10": -3.91, "optB88-vdW": -3.61, "RPBE": -2.89, "range": "1.02 eV, 29% of their mean size (0.32 eV without RPBE)", "signs": "agree"}, "desorption": {"about": "Whole, by detailed balance with an ideal gas, assuming that every collision sticks with no barrier, on 15 sites a nm². It may react sooner. The adsorbate's atoms vibrate harmonically on a rigid slab, with imaginary modes and those under 50 cm⁻¹ raised to that, which understates the entropy of what is loosely bound.", "°C": [200, 300, 400], "rev-vdW-DF2_zero_point_change_on_adsorbing_eV": 0.04, "free_energy_of_adsorption_at_10_Pa_eV": {"rev-vdW-DF2": [-1.2, -0.95, -0.7], "r²SCAN+rVV10": [-1.77, -1.51, -1.26], "optB88-vdW": [-1.12, -0.87, -0.62], "RPBE": [-0.72, -0.46, -0.21]}, "log10_rate_constant_per_s": {"rev-vdW-DF2": [-8.8, -4.4, -1.3], "r²SCAN+rVV10": [-14.8, -9.4, -5.5], "optB88-vdW": [-8.0, -3.7, -0.7], "RPBE": [-3.6, -0.1, 2.3], "range": [11.2, 9.3, 7.8], "range_without_RPBE": [6.8, 5.7, 4.8]}}, "in_rev-vdW-DF2": {"bonded": "Si to 4 W; F to 1 W", "bonds_to_the_slab_Å": {"Si2–W(s)": [2.52, 2.52, 2.77, 3.06], "F3–W(s)": [2.4]}, "own_bonds_Å": {"F1–Si2": 1.61, "Si2–F3": 1.72}, "bader_charge_e": -0.43, "bader_charges_e": {"F1": -0.86, "Si2": 1.28, "F3": -0.85}, "work_function_eV": {"clean": 5.02, "with_it": 5.43}, "d_band_centre_of_the_bonded_atoms_when_clean_eV": 0.0, "largest_move_of_a_slab_atom_Å": 0.08, "wavenumbers_cm-1": "71 96 140 155 189 209 345 594 842", "poses_and_their_eV_above_it_on_the_structures_mesh": [["Si to 4 W; F to 1 W", 0.0], ["Si to 4 W", 0.02], ["Si to 3 W; F to 1 W", 0.03], ["F to 1 W; Si to 3 W", 0.03]], "structure_Å": "F1 0.00 0.00 3.34; Si2 0.59 -0.42 1.90; F3 1.92 -1.36 2.43; W(s) -0.54 -1.64 0.00; W(s) -1.40 0.99 0.04; W(s) 2.29 -1.62 0.07; W(s) 1.37 1.05 0.00"}, "run_times": ["a search for a fragment's poses with the learned potential PET-MAD (67 atoms): 288 s on 16 vCPUs (AMD EPYC).", "relaxations with a learned potential, and not DFT (67 atoms): 16 s on one shared H100.", "rev-vdW-DF2 relaxation of a slab, 6 runs (64 to 67 atoms): 78 to 636 s each on 16 vCPUs (AMD EPYC, Intel Xeon).", "rev-vdW-DF2 single point on a slab, with a search for lower electronic states, 4 runs (64 to 67 atoms): 35 to 337 s each on 16 vCPUs (AMD EPYC).", "r²SCAN+rVV10 single point on a slab, with a search for lower electronic states, 2 runs (64 to 67 atoms): 196 to 281 s each on 16 vCPUs (Intel Xeon).", "optB88-vdW single point on a slab, with a search for lower electronic states, 2 runs (64 to 67 atoms): 62 to 75 s each on 16 vCPUs (AMD EPYC, Intel Xeon).", "RPBE single point on a slab, with a search for lower electronic states, 2 runs (64 to 67 atoms): 36 to 41 s each on 16 vCPUs (AMD EPYC).", "rev-vdW-DF2 force constants of an adsorbate by finite differences in the DFT code (67 atoms): 591 s on 16 vCPUs (Intel Xeon)."]}